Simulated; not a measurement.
{"material": "amorphous Tm₂O₃ on monolayer WS₂", "family": "amorphous insulators on monolayer channels", "design": {"channel": "WS2", "host": "Tm", "guest": null, "share": 0.3, "nitrogen": 0}, "what": "one periodic stack of amorphous Tm₂O₃ and monolayer WS₂, with two interfaces", "formula": "Tm44W12H8O70S24", "method": "A stack is periodic, with one perfect trigonal prismatic sheet of 12 formula units between the two faces of a film of the insulator. The film was melted and quenched alone by the learned potential PET-MAD, with every mass set to 25 u, and four hydrogens on each face, which extra anions balance (two H₂O in an oxide). Restraints kept it within 21 Å, the anions apart, and each hydrogen on an anion near its face. That potential, with D3's dispersion, laid the sheet on the film and set the stack's height. Then r²SCAN+rVV10 relaxed its atoms for up to about eight steps at Γ, and r²SCAN at one other k-point lined up the sheet and the film's middle by the potentials at their atoms. The insulator's edges are medians over 6 cells of the glass alone, which PET-MAD quenched and r²SCAN relaxed. They are from PBE0 with 1/ε∞ of exact exchange, in one snapshot of PET-MAD's zero-point and 300 K vibrations. The sheet is cut from the 2H crystal, as r²SCAN+rVV10 relaxes that. Its edges are the free sheet's in HSE06, each moved as spin–orbit coupling moves r²SCAN's. The code is our DFT code, but for the crystal, the spin–orbit shifts and the glass's ε∞, which are VASP's.", "check_against_measurements": {"summary": "This method failed its check, against 20 barriers for holes by photoemission on MoS₂ and WS₂ of one or more layers. A change of insulator was 1.31 eV off (root mean square), where 0.5 was allowed and predicting no change gives 1.28. The values were 1.0 eV off, and the worst, one each of TiO₂ and ZnO, 2.5 eV. Three changes of channel on silica were 0.95 eV off, against 0.57. Six conduction edges by internal photoemission were from 0.4 eV too low to 1.4 eV too high. These figures are from before hydrogen was tethered to the anions in the melt. The channel's gap, which the barrier for electrons subtracts, is unchecked, as are the density, the permittivity and the bonds.", "properties": {}}, "known_limit": "Where our DFT code holds a lanthanide's 4f shell in the core, it uses pslibrary's PAW files with an added f projector. That projector was set by agreement with VASP, so a repeat in VASP isn't wholly independent.", "caveats": ["The barriers rest on the dipoles of the film's faces, which the potential and the assumed amount of hydrogen set, and the standard errors leave that out. The potential feels no long-range field, and nothing keeps a film unpolarised. So a stack's barriers are for the film's middle, between faces whose own can differ by 2 eV. An insulator that is grown on a sheet may meet it quite differently, and its screening of the sheet's gap isn't included.", "A stack has a gap if r²SCAN gives it over 0.3 eV at its one k-point. The others are averaged in, and the mean is unsound if they are the majority.", "The learned potential treated Tm as Lu. DFT has Tm with its 4f shell in the core, so the edges leave out any 4f levels.", "By our own rule, a cell is partly crystallised if its cations' strongest Bragg peak is over half a perfect crystal's. Glassy ones have 0.15 to 0.4 of it, and some lie between.", "The hybrid's gaps of these glasses can miss those of real films by about 2 eV either way. Silica's is 9.9 eV against a measured 8.9 (Afanas'ev and Stesmans, 2000).", "The quick quench leaves defects in some films, such as molecules of water, or silicon with under four anions."], "this_stack": {"electron_barrier_ev": 3.415, "hole_barrier_ev": 0.152, "r2scan_gap_at_one_k_point_ev": 1.337}, "mean_of_all_stacks": {"electron_barrier_ev": 2.866, "hole_barrier_ev": 0.7, "percent_with_a_gap": 100.0}, "partly_crystallised": false, "strongest_bragg_peak_of_the_cations": 0.342, "closest_pair_across_without_hydrogen": {"atoms": "S–O", "angstrom": 2.55}, "hydrogens_on_no_anion": 0, "oxygens_with_two_or_more_hydrogens": 0, "quench_ps": 14.1, "structure_from_learned_potential": {"lattice_angstrom": [[10.97, 0.0, 0.0], [-5.485, 9.5, 0.0], [0.0, 0.0, 23.344]], "sites_fractional": [["W", 0.1888, 0.6721, 0.0699], ["S", 0.8542, 0.3377, 0.0031], ["S", 0.856, 0.3434, 0.1362], ["W", 0.3571, 0.0056, 0.0728], ["S", 0.0231, 0.6734, 0.0017], ["S", 0.0207, 0.6719, 0.135], ["W", 0.1889, 0.1749, 0.0715], ["S", 0.8556, 0.8401, 0.0022], ["S", 0.8546, 0.839, 0.137], ["W", 0.3545, 0.5052, 0.0713], ["S", 0.0228, 0.1733, 0.0035], ["S", 0.0199, 0.1719, 0.1377], ["W", 0.5219, 0.8386, 0.0704], ["S", 0.1888, 0.5049, 0.0034], ["S", 0.1871, 0.5056, 0.1377], ["W", 0.5217, 0.3407, 0.0729], ["S", 0.1916, 0.0078, 0.0061], ["S", 0.185, 0.0048, 0.137], ["W", 0.6889, 0.6739, 0.0695], ["S", 0.3563, 0.3386, 0.0048], ["S", 0.3544, 0.34, 0.1394], ["W", 0.8551, 0.0053, 0.07], ["S", 0.5201, 0.6713, 0.0028], ["S", 0.5231, 0.6728, 0.1376], ["W", 0.6904, 0.1731, 0.072], ["S", 0.3558, 0.8417, 0.004], ["S", 0.3547, 0.8355, 0.1379], ["W", 0.855, 0.5068, 0.0687], ["S", 0.5242, 0.1753, 0.0086], ["S", 0.5245, 0.1735, 0.1401], ["W", 0.0197, 0.8381, 0.0697], ["S", 0.6857, 0.5036, 0.0029], ["S", 0.6914, 0.5102, 0.1364], ["W", 0.0219, 0.3395, 0.0704], ["S", 0.6877, 0.0071, 0.0036], ["S", 0.6889, 0.0051, 0.1377], ["O", 0.9593, 0.3171, 0.2464], ["Tm", 0.9558, 0.651, 0.8038], ["Tm", 0.4015, 0.225, 0.6481], ["Tm", 0.3303, 0.9741, 0.4144], ["O", 0.9024, 0.1443, 0.371], ["O", 0.1972, 0.3139, 0.4225], ["O", 0.5759, 0.254, 0.5972], ["Tm", 0.5615, 0.2329, 0.8493], ["O", 0.2449, 0.5789, 0.6633], ["O", 0.5398, 0.4761, 0.6373], ["O", 0.7481, 0.4569, 0.2616], ["Tm", 0.7226, 0.5068, 0.5897], ["O", 0.1391, 0.1151, 0.8658], ["Tm", 0.1259, 0.1654, 0.5649], ["O", 0.3283, 0.6243, 0.5466], ["O", 0.4494, 0.1019, 0.9145], ["O", 0.1658, 0.8142, 0.3612], ["Tm", 0.8053, 0.4384, 0.4617], ["Tm", 0.1196, 0.6314, 0.4148], ["O", 0.0176, 0.4488, 0.4657], ["O", 0.4818, 0.487, 0.3886], ["O", 0.1816, 0.3638, 0.7654], ["O", 0.7146, 0.259, 0.3327], ["Tm", 0.6111, 0.6173, 0.8314], ["O", 0.009, 0.8037, 0.7354], ["Tm", 0.5668, 0.1247, 0.5211], ["O", 0.8478, 0.4035, 0.5584], ["O", 0.443, 0.9181, 0.5626], ["Tm", 0.2446, 0.1254, 0.2988], ["O", 0.9628, 0.0469, 0.6296], ["O", 0.7432, 0.2156, 0.4594], ["O", 0.6623, 0.798, 0.5069], ["Tm", 0.7294, 0.9238, 0.6172], ["O", 0.891, 0.1183, 0.7693], ["O", 0.3702, 0.8311, 0.7388], ["O", 0.0638, 0.5465, 0.7765], ["O", 0.3572, 0.0976, 0.8115], ["Tm", 0.9087, 0.3259, 0.7745], ["O", 0.7423, 0.1052, 0.5708], ["Tm", 0.0344, 0.5039, 0.6209], ["O", 0.3985, 0.6683, 0.2911], ["Tm", 0.9157, 0.4439, 0.3043], ["O", 0.7634, 0.879, 0.7125], ["O", 0.4554, 0.973, 0.3372], ["Tm", 0.9383, 0.1281, 0.2854], ["O", 0.4976, 0.3964, 0.8447], ["O", 0.7195, 0.6731, 0.3307], ["O", 0.4657, 0.2505, 0.2954], ["O", 0.665, 0.105, 0.8408], ["Tm", 0.6224, 0.4193, 0.3427], ["O", 0.0881, 0.3532, 0.5691], ["O", 0.7349, 0.6162, 0.7638], ["O", 0.8543, 0.7536, 0.8571], ["Tm", 0.4608, 0.7882, 0.4891], ["Tm", 0.242, 0.9329, 0.7509], ["O", 0.9721, 0.0904, 0.4961], ["O", 0.1783, 0.2732, 0.297], ["O", 0.2515, 0.1117, 0.3895], ["Tm", 0.2843, 0.4714, 0.3482], ["O", 0.9074, 0.8436, 0.4239], ["O", 0.3295, 0.3577, 0.5293], ["Tm", 0.6289, 0.6611, 0.6946], ["O", 0.4808, 0.615, 0.7644], ["Tm", 0.3007, 0.2658, 0.7935], ["Tm", 0.7347, 0.2268, 0.6438], ["O", 0.1506, 0.8224, 0.8346], ["Tm", 0.9175, 0.9332, 0.7806], ["O", 0.5128, 0.9824, 0.4499], ["Tm", 0.3597, 0.5018, 0.6081], ["O", 0.8111, 0.4697, 0.6658], ["Tm", 0.678, 0.0679, 0.3848], ["O", 0.806, 0.74, 0.6118], ["O", 0.7048, 0.007, 0.2818], ["O", 0.3124, 0.9729, 0.2496], ["O", 0.787, 0.4176, 0.8162], ["O", 0.1324, 0.5449, 0.3336], ["O", 0.6138, 0.9983, 0.6671], ["O", 0.0997, 0.7242, 0.6098], ["O", 0.887, 0.5533, 0.3812], ["Tm", 0.2137, 0.4564, 0.4892], ["Tm", 0.2686, 0.767, 0.294], ["Tm", 0.0374, 0.0873, 0.4092], ["O", 0.6908, 0.2155, 0.7369], ["Tm", 0.6761, 0.407, 0.7379], ["Tm", 0.5564, 0.1246, 0.2729], ["Tm", 0.0184, 0.8599, 0.6458], ["O", 0.2425, 0.2783, 0.6414], ["O", 0.6196, 0.8353, 0.3893], ["Tm", 0.9479, 0.7711, 0.341], ["O", 0.2748, 0.9932, 0.6542], ["Tm", 0.0614, 0.2079, 0.6978], ["O", 0.9489, 0.3217, 0.6805], ["Tm", 0.2687, 0.5894, 0.7527], ["Tm", 0.8725, 0.8294, 0.5165], ["O", 0.1283, 0.0777, 0.7446], ["Tm", 0.6652, 0.686, 0.4232], ["Tm", 0.2379, 0.8962, 0.5512], ["O", 0.011, 0.9803, 0.3097], ["O", 0.0764, 0.9464, 0.5564], ["O", 0.6875, 0.8586, 0.8276], ["O", 0.3582, 0.1001, 0.4989], ["Tm", 0.3827, 0.2924, 0.4498], ["Tm", 0.2448, 0.9956, 0.8872], ["O", 0.3141, 0.6217, 0.4264], ["O", 0.4569, 0.2889, 0.7306], ["O", 0.5931, 0.3406, 0.432], ["Tm", 0.9024, 0.2417, 0.5148], ["O", 0.0323, 0.6789, 0.2676], ["Tm", 0.3964, 0.8194, 0.6469], ["O", 0.7708, 0.6017, 0.5004], ["O", 0.527, 0.728, 0.635], ["O", 0.2207, 0.8001, 0.4734], ["Tm", 0.6129, 0.7899, 0.3031], ["Tm", 0.6564, 0.9943, 0.7574], ["H", 0.2806, 0.9639, 0.2105], ["H", 0.0463, 0.3679, 0.2253], ["H", 0.006, 0.6802, 0.2282], ["H", 0.748, 0.5171, 0.2318], ["H", 0.1044, 0.1532, 0.8948], ["H", 0.8816, 0.7872, 0.8957], ["H", 0.7129, 0.9104, 0.8629], ["H", 0.645, 0.0568, 0.8769]]}, "structure_after_r2scan": {"lattice_angstrom": [[10.97, 0.0, 0.0], [-5.485, 9.5, 0.0], [0.0, 0.0, 23.344]], "sites_fractional": [["W", 0.2309, 0.7533, 0.0696], ["S", 0.8959, 0.4205, 0.0008], ["S", 0.8976, 0.4222, 0.1355], ["W", 0.3987, 0.0875, 0.0705], ["S", 0.065, 0.7555, 0.0014], ["S", 0.0623, 0.7543, 0.1349], ["W", 0.2313, 0.2558, 0.0687], ["S", 0.8971, 0.9209, 0.0009], ["S", 0.8962, 0.922, 0.136], ["W", 0.3965, 0.5871, 0.0693], ["S", 0.0641, 0.2546, 0.0008], ["S", 0.0634, 0.2535, 0.1349], ["W", 0.5641, 0.9208, 0.0679], ["S", 0.2307, 0.588, 0.0016], ["S", 0.229, 0.586, 0.1367], ["W", 0.563, 0.4201, 0.0709], ["S", 0.2328, 0.0876, 0.0035], ["S", 0.2295, 0.0893, 0.1365], ["W", 0.7303, 0.7548, 0.0684], ["S", 0.3987, 0.4215, 0.002], ["S", 0.3956, 0.4211, 0.1372], ["W", 0.8967, 0.0879, 0.068], ["S", 0.5627, 0.7528, 0.0011], ["S", 0.5645, 0.755, 0.1361], ["W", 0.7296, 0.2552, 0.0689], ["S", 0.3957, 0.921, 0.0023], ["S", 0.4006, 0.9192, 0.1362], ["W", 0.8957, 0.5868, 0.068], ["S", 0.5619, 0.2545, 0.0031], ["S", 0.5645, 0.2529, 0.1383], ["W", 0.0626, 0.9214, 0.069], ["S", 0.7268, 0.5849, 0.0016], ["S", 0.7315, 0.5898, 0.136], ["W", 0.0629, 0.4208, 0.0683], ["S", 0.7293, 0.0889, 0.0007], ["S", 0.7303, 0.0882, 0.1353], ["O", 0.9564, 0.2989, 0.2438], ["Tm", 0.9487, 0.6302, 0.8058], ["Tm", 0.3905, 0.2016, 0.6528], ["Tm", 0.3147, 0.9513, 0.4146], ["O", 0.882, 0.1145, 0.3689], ["O", 0.1829, 0.2912, 0.4199], ["O", 0.5632, 0.2274, 0.6009], ["Tm", 0.5652, 0.2155, 0.8456], ["O", 0.2306, 0.548, 0.6664], ["O", 0.5271, 0.4473, 0.6395], ["O", 0.7336, 0.4328, 0.2553], ["Tm", 0.7094, 0.4788, 0.5897], ["O", 0.1597, 0.1115, 0.8758], ["Tm", 0.1116, 0.1354, 0.5665], ["O", 0.3051, 0.5967, 0.5481], ["O", 0.4685, 0.0834, 0.9152], ["O", 0.1489, 0.7908, 0.3612], ["Tm", 0.7881, 0.4109, 0.4598], ["Tm", 0.1037, 0.6056, 0.4145], ["O", 0.9986, 0.4203, 0.4643], ["O", 0.4663, 0.4635, 0.3839], ["O", 0.163, 0.3355, 0.7714], ["O", 0.7002, 0.2332, 0.3283], ["Tm", 0.603, 0.5909, 0.8346], ["O", 0.0007, 0.7802, 0.7366], ["Tm", 0.5503, 0.0977, 0.5234], ["O", 0.8305, 0.3728, 0.5584], ["O", 0.4273, 0.8923, 0.5639], ["Tm", 0.2298, 0.104, 0.2977], ["O", 0.9526, 0.0166, 0.6342], ["O", 0.7247, 0.1877, 0.46], ["O", 0.6398, 0.7643, 0.5015], ["Tm", 0.7169, 0.8956, 0.621], ["O", 0.8767, 0.0847, 0.7679], ["O", 0.3581, 0.8048, 0.7412], ["O", 0.0512, 0.518, 0.7828], ["O", 0.3544, 0.0752, 0.8145], ["Tm", 0.896, 0.2944, 0.7806], ["O", 0.7268, 0.0752, 0.5731], ["Tm", 0.0204, 0.4752, 0.6228], ["O", 0.383, 0.6467, 0.2873], ["Tm", 0.9017, 0.422, 0.3012], ["O", 0.7392, 0.8454, 0.7144], ["O", 0.4387, 0.9498, 0.3346], ["Tm", 0.917, 0.1, 0.284], ["O", 0.4912, 0.3718, 0.8529], ["O", 0.7049, 0.648, 0.3247], ["O", 0.4517, 0.2261, 0.2902], ["O", 0.7021, 0.1155, 0.8426], ["Tm", 0.6063, 0.3972, 0.3389], ["O", 0.0719, 0.3234, 0.5703], ["O", 0.7276, 0.5985, 0.7656], ["O", 0.8478, 0.7385, 0.8587], ["Tm", 0.4378, 0.76, 0.4903], ["Tm", 0.2308, 0.9131, 0.7527], ["O", 0.9585, 0.0641, 0.4965], ["O", 0.1616, 0.253, 0.2924], ["O", 0.2357, 0.0898, 0.3881], ["Tm", 0.2701, 0.4496, 0.3475], ["O", 0.8876, 0.8178, 0.4212], ["O", 0.3141, 0.3329, 0.5286], ["Tm", 0.6032, 0.6275, 0.6977], ["O", 0.4609, 0.5739, 0.7698], ["Tm", 0.2937, 0.248, 0.7986], ["Tm", 0.721, 0.1963, 0.6463], ["O", 0.1424, 0.8043, 0.8386], ["Tm", 0.9002, 0.9009, 0.7787], ["O", 0.496, 0.9563, 0.45], ["Tm", 0.344, 0.474, 0.6079], ["O", 0.8096, 0.4522, 0.6645], ["Tm", 0.6601, 0.0455, 0.386], ["O", 0.7898, 0.7142, 0.61], ["O", 0.6868, 0.9833, 0.2704], ["O", 0.2822, 0.9444, 0.2465], ["O", 0.7779, 0.4021, 0.8173], ["O", 0.1185, 0.5238, 0.3317], ["O", 0.5991, 0.9704, 0.6701], ["O", 0.0948, 0.6994, 0.6122], ["O", 0.8702, 0.5277, 0.3781], ["Tm", 0.1945, 0.4279, 0.4896], ["Tm", 0.2524, 0.7449, 0.2944], ["Tm", 0.0208, 0.0641, 0.4095], ["O", 0.6756, 0.1906, 0.741], ["Tm", 0.6746, 0.3903, 0.736], ["Tm", 0.5431, 0.0981, 0.2707], ["Tm", 0.0021, 0.8274, 0.6459], ["O", 0.2307, 0.253, 0.6426], ["O", 0.6095, 0.8178, 0.3824], ["Tm", 0.9325, 0.7482, 0.3403], ["O", 0.259, 0.9688, 0.6569], ["Tm", 0.0521, 0.1843, 0.7008], ["O", 0.9344, 0.2945, 0.6846], ["Tm", 0.2541, 0.5624, 0.7564], ["Tm", 0.8521, 0.7985, 0.5156], ["O", 0.1211, 0.0566, 0.7516], ["Tm", 0.6458, 0.6645, 0.4193], ["Tm", 0.2211, 0.868, 0.5512], ["O", 0.9954, 0.9576, 0.3064], ["O", 0.0565, 0.9141, 0.5564], ["O", 0.6616, 0.8273, 0.8303], ["O", 0.3429, 0.0762, 0.4985], ["Tm", 0.3682, 0.2697, 0.4485], ["Tm", 0.2551, 0.9797, 0.8902], ["O", 0.2982, 0.5943, 0.4257], ["O", 0.4523, 0.2713, 0.7359], ["O", 0.577, 0.3157, 0.4266], ["Tm", 0.8845, 0.214, 0.5165], ["O", 0.0166, 0.6538, 0.2655], ["Tm", 0.3776, 0.789, 0.6482], ["O", 0.7575, 0.5735, 0.5003], ["O", 0.5107, 0.6993, 0.6358], ["O", 0.2105, 0.7751, 0.4728], ["Tm", 0.5989, 0.7674, 0.2973], ["Tm", 0.6405, 0.9665, 0.7595], ["H", 0.2364, 0.9262, 0.2097], ["H", 0.0576, 0.3359, 0.2451], ["H", 0.9887, 0.6656, 0.2278], ["H", 0.7437, 0.5126, 0.2343], ["H", 0.1244, 0.1541, 0.9022], ["H", 0.8893, 0.7831, 0.8946], ["H", 0.6883, 0.8805, 0.8654], ["H", 0.7028, 0.0805, 0.8803]]}, "definitions": "The barrier for holes is the channel's valence edge less the insulator's, and that for electrons is the insulator's conduction edge less the channel's. By our own rule, the glass's valence edge passes over one filled level for every 20 anions, which in oxides usually puts it 0.2 to 0.7 eV under the highest, and with nitrogen can put it further. Its conduction edge passes over up to as many empty levels that are spread over fewer than ten atoms.", "run_times": ["r²SCAN and HSE06 on the channel in our DFT code, 2 runs (3 to 12 atoms): 22 to 28 s each on 16 vCPUs (AMD EPYC, Intel Xeon).", "melt, quench and vibrations of the glass with PET-MAD, 6 runs (100 atoms): 1,040 to 2,305 s each on 4 vCPUs (AMD EPYC, Intel Xeon).", "r²SCAN relaxation of the glass in our DFT code, 6 runs (100 atoms): 101 to 878 s each on 16 vCPUs (AMD EPYC, Intel Xeon).", "levels of the glass in our DFT code, once with HSE06 and twice with dielectric-dependent PBE0, 6 runs (100 atoms): 205 to 472 s each on 16 vCPUs (AMD EPYC, Intel Xeon).", "melt and quench of the film with PET-MAD, 16 runs (122 atoms): 722 to 2,474 s each on 4 vCPUs (AMD EPYC, Intel Xeon).", "relaxation of the sheet on the film with PET-MAD and D3, 16 runs (158 atoms): 423 to 664 s each on 4 vCPUs (AMD EPYC).", "r²SCAN+rVV10 relaxation of the stack in our DFT code, 16 runs (158 atoms): 76 to 179 s each on 16 vCPUs (AMD EPYC, Intel Xeon)."]}